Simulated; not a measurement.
{"formula": "Ta3PdAu", "space_group": "I4mm", "property": "relaxed structure and formation energy", "method": {"name": "r²SCAN", "program": "our DFT code", "known_error": "On alloys and other crystals with few anions or none in our tests, it missed measured formation enthalpies by 0.05 eV per atom and volumes by 1.5% on average. Its competing phases and elements may have used one too. Put on one zero, their energies agreed within 0.13 meV per atom in nine of ten, but about one magnetic run in fifty ended in another state."}, "notes": ["A learned potential took the relaxation's first steps, and DFT finished it. No distortion of lower symmetry was looked for, except any that an order of spins or orbitals brings, so the crystal may be unstable against one.", "The values with spin–orbit coupling rest on a further run, with no atom moved. All the others leave it out. In our tests on six compounds, our DFT code and VASP differed by 0.01 eV per atom on average in the coupling's effect on the formation energy.", "The hull is built from a list of measured and predicted phases of these elements, in the same method. Most of those were relaxed by a learned potential and then loosely by DFT, which in a few left the potential's cell as it was.", "In our tests the cohesive energies of 22 transition metals missed by 0.4 eV per atom on average, and a compound carries its elements' errors in proportion.", "The states at the Fermi level are averaged over about 0.1 eV.", "A label such as Ta1 counts that element's sites, in the structure's order.", "The formation energy is relative to bcc Ta, fcc Pd (ferromagnetic in r²SCAN, unlike the real metal; the moments lower it by about 10 meV per atom) and fcc Au.", "Our list of phases has no other structure of this formula, so none was compared."], "structure": {"cell": {"a": 3.338, "c": 15.355}, "sites": [["Ta", "2a", 0, 0, 0], ["Ta", "2a", 0, 0, 0.2081], ["Ta", "2a", 0, 0, 0.6021], ["Pd", "2a", 0, 0, 0.7993], ["Au", "2a", 0, 0, 0.4008]], "relaxed_in": "r²SCAN", "before_relaxation": {"source": "a guess, made by putting other elements into another crystal's structure, and relaxing or resizing it with learned potentials", "space_group": "I4mm", "cell": {"a": 3.327, "c": 15.458}, "sites": [["Ta", "2a", 0, 0, 0], ["Ta", "2a", 0, 0, 0.2102], ["Ta", "2a", 0, 0, 0.6035], ["Pd", "2a", 0, 0, 0.8019], ["Au", "2a", 0, 0, 0.4014]]}}, "values": {"formation_energy_eV_per_atom": -0.254, "energy_above_hull_meV_per_atom": 0, "cohesive_energy_eV_per_atom": 6.53, "band_gap_eV": 0.0, "states_at_fermi_level_per_eV_per_atom": 0.54, "unenhanced_sommerfeld_coefficient_mJ_per_K2_per_mol_of_atoms": 1.28, "density_g_per_cm3": 16.42, "volume_Å3_per_atom": 17.11, "magnetic_order": "none", "formation_energy_with_spin_orbit_eV_per_atom": -0.267, "band_gap_with_spin_orbit_eV": 0.0, "states_at_fermi_level_with_spin_orbit_per_eV_per_atom": 0.56, "dimensions_of_bonding": 3, "is_polar": true, "nearest_neighbours_Å": {"Ta–Pd": 2.74, "Ta–Au": 2.81, "Ta–Ta": 2.83}, "neighbours": {"Ta1": "4 Au at 2.81 Å, 9 Ta (4 at 2.83, 1 at 3.20 and 4 at 3.34 Å) and 1 Pd at 3.08 Å", "Ta2": "4 Pd at 2.74 Å, 9 Ta (4 at 2.87, 1 at 3.20 and 4 at 3.34 Å) and 1 Au at 2.96 Å", "Ta3": "12 Ta (4 at 2.83, 4 at 2.87 and 4 at 3.34 Å), 1 Pd at 3.03 Å and 1 Au at 3.09 Å", "Pd": "6 Ta (4 at 2.74, 1 at 3.03 and 1 at 3.08 Å) and 4 Au at 2.83 Å", "Au": "6 Ta (4 at 2.81, 1 at 2.96 and 1 at 3.09 Å) and 4 Pd at 2.83 Å"}, "shortest_distances_of_other_pairs_Å": {"Pd–Pd": 3.34, "Au–Au": 3.34}, "lowest_mixture_of_other_formulas": [{"formula": "Ta3Au2", "space_group": "I4/mmm", "share_of_atoms": 0.5, "formation_energy_eV_per_atom": -0.172, "structure_is_by_analogy": true}, {"formula": "Ta2Pd", "space_group": "P4/nmm", "share_of_atoms": 0.3, "formation_energy_eV_per_atom": -0.267, "structure_is_from": "OQMD"}, {"formula": "TaPd", "space_group": "P4/nmm", "share_of_atoms": 0.2, "formation_energy_eV_per_atom": -0.374, "structure_is_from": "the Materials Project"}], "energy_above_that_mixture_meV_per_atom": -13}, "notes_on_the_results": {"notes": ["The relaxed crystal is itself among the listed phases, one built by analogy with a form of V₃PdAu.", "No lower state came from starting with parallel spins."]}, "run_times": {"relaxation_and_ground_state": ["The learned potential PET-MAD, first guess at the structure, which DFT may not use (5 atoms): 11 s on 4 vCPUs (Intel Xeon).", "Our DFT code, r²SCAN single point, 5 runs (5 atoms): from 8 s (512 k-points, light settings) to 17 s (512 k-points, spin-polarised, light settings) on 4 vCPUs (AMD EPYC), summing to 66 s.", "Our DFT code, r²SCAN relaxation (5 atoms, 512 k-points, 6 steps): 21 s on 4 vCPUs (AMD EPYC).", "Our DFT code, r²SCAN single point with band energies (5 atoms, 576 k-points, bands at 223 k-points): 25 s on 4 vCPUs (AMD EPYC).", "Our DFT code, r²SCAN single point with density of states (5 atoms, 243 k-points, 1,944-point k-mesh for the density of states): 19 s on 4 vCPUs (AMD EPYC).", "Our DFT code, r²SCAN+SOC single point with density of states (5 atoms, 243 k-points, 1,944-point k-mesh for the density of states): 14 s on 16 vCPUs (AMD EPYC).", "Together these used 13 vCPU-minutes."]}}